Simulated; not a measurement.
{"fragment": "CH3CN", "formula": "C2H3N", "face": "Co(0001)", "about": "Part of a network of reactions for the thermal atomic layer deposition of Co on itself. The slab was cut from the crystal at rev-vdW-DF2's lattice (a = 2.478, c = 4.003 Å), and is 6.0 Å thick, with its lowest 50% of atoms held. It's a magnet in rev-vdW-DF2, with up to 1.7 μB on an atom, and the learned potentials that proposed its structures take no spin. In rev-vdW-DF2's tests of this slab with Cl, CO and an adatom, a finer k-mesh than the energies' moved an energy of adsorption by up to 0.02 eV (1.2%), a wider cell (where the site was the same) by 0.01 eV (0.7%), and more held layers by 0.02 eV (0.9%), where the percentages are of those energies' mean size. r²SCAN+rVV10 makes the clean slab a stronger magnet than rev-vdW-DF2 does (1.80 μB an atom against 1.67), and can stand apart on it: counted from CH₄ and H₂, it puts a C atom 0.67 eV higher, against at most 0.13 on the pure metals without spin.", "method": "Plane-wave PAW DFT. rev-vdW-DF2 made the structures and vibrations, from starts that learned potentials proposed, and r²SCAN+rVV10, optB88-vdW and RPBE are single points on those structures. optB88-vdW is close kin to rev-vdW-DF2, so their agreement shows little, and RPBE has no dispersion, so it binds large fragments too weakly. A star marks what is adsorbed. Each fragment is alone in its cell on a clean face, where a film that grows is crowded and rough. Energies are electronic, with no zero-point energy unless they say so. The slab is Co64, with its lowest 32 atoms held, in a cell of 0.85 nm² by 22.5 Å, with a dipole correction. Its k-mesh is 2×2 shifted for structures and 3×3 shifted for energies, which are extrapolated from a Gaussian smearing of 0.2 eV. Each energy had a search for lower electronic states. rev-vdW-DF2's also tested for a magnet, and the other methods have spin only where it found one. Free molecules and solids were relaxed in rev-vdW-DF2 too, in cells and meshes of their own, and each method has one cutoff for them and the slab. Atoms count as bonded within 1.22 times the sum of their covalent radii plus 0.1 Å, and hollows of different stacking aren't told apart. Wavenumbers are with the slab held still, so by the reduced mass the stretch of a bond to one of its atoms is too low, by up to about half where that atom is much the lighter.", "search": "The learned potential PET-MAD relaxed 112 starts, which were made by docking it at random sites. It then tried 64 changes to the lowest. Another learned potential relaxed 144 more starts. DFT relaxed 2 of the proposed structures.", "known_errors": ["Against 9 binding energies of H, O and small molecules on Ru, Rh and Ir, derived from measurements, the mean absolute error was 0.33 eV (29% of the mean size) in rev-vdW-DF2, 0.49 (43%) in r²SCAN+rVV10, 0.33 (29%) in optB88-vdW and 0.29 (25%) in RPBE. In rev-vdW-DF2, all of them were too strong. RPBE's error is mostly that of NH₃ and two alkanes, which it binds too weakly or not at all. In rev-vdW-DF2, 7 differences between them of over 0.2 eV (0.61 on average) were 25% off, and 100% had the right sign. So rev-vdW-DF2 missed our pass mark (0.2 eV and 25%, with differences under 50% off and 85% right in sign). Trends between faces are barely tested. No measured case had a halogen, a precursor or a large ligand, or was on Mo or a compound.", "A random 75 early fragments were searched again, about three times as hard and from another seed. In rev-vdW-DF2 that found a state over 0.1 eV lower (3% of a mean formation energy) in 6 of them, by at most 0.8 eV. The larger ones among them had had about 50 to 65 starts on PET-MAD, where later ones have 112."], "adsorption_energy_eV": {"reaction": "CH3CN(g) → CH3CN*", "rev-vdW-DF2": -1.78, "r²SCAN+rVV10": -1.96, "optB88-vdW": -1.65, "RPBE": -0.71, "range": "1.25 eV, 82% of their mean size (0.31 eV without RPBE)", "signs": "agree"}, "formation_energy_eV": {"reaction": "2 CH4(g) + NH3(g) → CH3CN* + 4 H2(g)", "rev-vdW-DF2": 1.62, "r²SCAN+rVV10": 1.88, "optB88-vdW": 1.65, "RPBE": 2.78, "range": "1.16 eV, 59% of their mean size (0.26 eV without RPBE)", "signs": "agree"}, "desorption": {"about": "Whole, by detailed balance with an ideal gas, assuming that every collision sticks with no barrier, on 15 sites a nm². It may react sooner. The adsorbate's atoms vibrate harmonically on a rigid slab, with imaginary modes and those under 50 cm⁻¹ raised to that, which understates the entropy of what is loosely bound.", "°C": [200, 300, 400], "rev-vdW-DF2_zero_point_change_on_adsorbing_eV": 0.02, "free_energy_of_adsorption_at_10_Pa_eV": {"rev-vdW-DF2": [-0.53, -0.28, -0.02], "r²SCAN+rVV10": [-0.71, -0.45, -0.2], "optB88-vdW": [-0.4, -0.15, 0.11], "RPBE": [0.54, 0.8, 1.05]}, "log10_rate_constant_per_s": {"rev-vdW-DF2": [-1.6, 1.6, 3.8], "r²SCAN+rVV10": [-3.4, 0.1, 2.5], "optB88-vdW": [-0.2, 2.8, 4.8], "RPBE": [9.9, 11.1, 11.9], "range": [13.3, 11.0, 9.4], "range_without_RPBE": [3.2, 2.7, 2.3]}}, "in_rev-vdW-DF2": {"bonded": "C to 3 Co; N to 3 Co", "bonds_to_the_slab_Å": {"C5–Co(s)": [2.06, 2.08, 2.09], "N6–Co(s)": [1.88, 1.96, 1.96]}, "own_bonds_Å": {"C1–H2": 1.1, "C1–H3": 1.1, "C1–H4": 1.1, "C1–C5": 1.51, "C5–N6": 1.32}, "bader_charge_e": -0.8, "bader_charges_e": {"C1": 0.04, "H2": 0.04, "H3": 0.04, "H4": 0.03, "C5": 0.21, "N6": -1.15}, "work_function_eV": {"clean": 5.21, "with_it": 4.63}, "d_band_centre_of_the_bonded_atoms_when_clean_eV": -1.39, "moment_of_the_cell_μB": {"clean": 106.89, "with_it": 105.51}, "largest_move_of_a_slab_atom_Å": 0.12, "wavenumbers_cm-1": "108 133 151 240 309 323 343 522 915 958 1031 1326 1367 1408 1422 2933 3000 3031", "poses_and_their_eV_above_it_on_the_structures_mesh": [["C to 3 Co; N to 3 Co", 0.0], ["C to 3 Co; N to 3 Co", 0.04]], "structure_Å": "C1 0.00 0.00 2.90; H2 -0.92 0.32 3.42; H3 0.88 0.36 3.46; H4 0.02 -1.10 2.86; C5 0.02 0.61 1.52; N6 0.03 1.91 1.28; Co(s) 0.03 -0.90 0.08; Co(s) -1.30 1.17 0.04; Co(s) 1.36 1.18 0.04; Co(s) 0.02 3.37 0.09"}, "run_times": ["a search for a fragment's poses with the learned potential PET-MAD (70 atoms): 468 s on 16 vCPUs (AMD EPYC).", "relaxations with a learned potential, and not DFT (70 atoms): 20 s on one shared H100.", "rev-vdW-DF2 relaxation of a slab, 3 runs (64 to 70 atoms): 82 to 223 s each on 16 vCPUs (AMD EPYC, Intel Xeon).", "rev-vdW-DF2 single point on a slab, with a search for lower electronic states, 3 runs (64 to 70 atoms): 138 to 500 s each on 16 vCPUs (Intel Xeon).", "r²SCAN+rVV10 single point on a slab, with a search for lower electronic states, 2 runs (64 to 70 atoms): 241 to 277 s each on 16 vCPUs (AMD EPYC).", "optB88-vdW single point on a slab, with a search for lower electronic states, 2 runs (64 to 70 atoms): 156 to 277 s each on 16 vCPUs (AMD EPYC, Intel Xeon).", "RPBE single point on a slab, with a search for lower electronic states, 2 runs (64 to 70 atoms): 124 to 191 s each on 16 vCPUs (AMD EPYC, Intel Xeon).", "rev-vdW-DF2 force constants of an adsorbate by finite differences in the DFT code (70 atoms): 598 s on 16 vCPUs (AMD EPYC)."]}